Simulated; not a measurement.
{"formula": "Sc3Pd2Ag", "space_group": "P4/mmm", "property": "electric field gradients and quadrupole couplings", "method": {"name": "r²SCAN", "program": "our DFT code", "known_error": "In our tests on 74 crystals, 83 quadrupole couplings of various elements lay typically 10% from the measured ones, and within 25% four times in five, though small ones can be far off."}, "notes": ["The gradients are for atoms at rest. Vzz is the tensor's principal value of largest size. A coupling is the size of eQVzz/h, for the isotope's tabulated quadrupole moment Q (Stone, IAEA, INDC(NDS)-0833, 2021). A site's number counts its element's sites in the structure's order.", "The gradient at Pd is what is left of large parts that cancel. In our repeats of gradients over 0.3 × 10²¹ V/m² that passed our other checks, our DFT code's and VASP's sizes differed by over a quarter at 3 of 36 sites of Pd and 12 of 55 of Pt."], "caution": "Some of these results are doubtful; see the notes after them.", "structure": {"cell": {"a": 3.312, "c": 10.136}, "sites": [["Sc", "1a", 0, 0, 0], ["Sc", "2g", 0, 0, 0.3219], ["Pd", "2h", 0.5, 0.5, 0.1616], ["Ag", "1d", 0.5, 0.5, 0.5]], "relaxed_in": "r²SCAN", "starting_structure": "a guess, made by putting other elements into another crystal's structure, and relaxing or resizing it with learned potentials"}, "values": {"sites": {"Sc1": {"Vzz_1e21_V_per_m2": 0.4, "asymmetry": 0.0, "Vzz_axis": "along c", "isotope": "45Sc", "quadrupole_coupling_size_MHz": 2.13, "highest_NQR_line_MHz": 0.457}, "Sc2": {"Vzz_1e21_V_per_m2": -0.22, "asymmetry": 0.0, "Vzz_axis": "along c", "isotope": "45Sc", "quadrupole_coupling_size_MHz": 1.17, "highest_NQR_line_MHz": 0.252}, "Pd": {"Vzz_1e21_V_per_m2": -1.05, "asymmetry": 0.0, "isotope": "105Pd", "quadrupole_coupling_size_MHz": 16.8, "highest_NQR_line_MHz": 5.05}, "Ag": {"Vzz_1e21_V_per_m2": 1.09, "asymmetry": 0.0}}}, "ground_state": {"method": "r²SCAN", "program": "our DFT code", "energy_above_hull_meV_per_atom": 0, "magnetic_order": "none"}, "notes_on_the_results": {"notes": ["At Sc2, a coarser mesh of k-points changes the gradient by 10%.", "At Pd and Ag, a coarser mesh of k-points may change the gradient by up to a quarter, or by 0.04 × 10²¹ V/m² where it is small."]}, "run_times": {"this_property": ["Our DFT code, r²SCAN single point with electric field gradients (6 atoms, 3,528 k-points): 13 s on 16 vCPUs (AMD EPYC).", "Our DFT code, r²SCAN single point with electric field gradients (6 atoms, 1,800 k-points): 27 s on 4 vCPUs (AMD EPYC).", "Together these used 5.3 vCPU-minutes."]}}